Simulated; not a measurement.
{"formula": "Ag2CrTe4", "space_group": "Imma", "property": "band gap", "method": {"name": "HSE06, without phonons or spin–orbit coupling", "program": "dft", "known_error": "In our tests HSE06 left no gap in two magnets that are measured to have one of about 1 eV or more."}, "notes": ["The calculation keeps the crystal's symmetry, so it could miss a gap that needs orbitals or charges to order, or atoms to pair.", "The remaining notes are on the crystal's structure and ground state.", "r²SCAN+rVV10 can give a metal moments that are too large, or that the real one lacks, and can choose the wrong order."], "structure": {"cell": {"a": 7.98, "b": 8.409, "c": 11.462}, "sites": [["Ag", "4a", 0, 0, 0], ["Ag", "4e", 0, 0.25, 0.6349], ["Cr", "4c", 0.25, 0.25, 0.25], ["Te", "8h", 0, 0.0321, 0.2496], ["Te", "8i", 0.2353, 0.25, 0.0151]], "relaxed_in": "r²SCAN+rVV10", "starting_structure": "a calculated one from the Alexandria database"}, "values": {"band_gap_eV": 0.0}, "ground_state": {"method": "r²SCAN+rVV10", "program": "dft", "energy_above_hull_meV_per_atom": 80, "band_gap_eV": 0.0, "band_gap_with_spin_orbit_eV": 0.0, "magnetic_order": "antiferromagnetic"}, "run_times": {"this_property": ["HSE06 single point with band energies, 2 runs (28 atoms, 12 k-points, bands at 12 k-points, spin-polarised): 2.0 to 2.7 min each on 32 vCPUs (AMD EPYC).", "PBEsol+U single point, 6 runs (28 atoms, 4 k-points, spin-polarised): 23 to 32 s each on 4 vCPUs (AMD EPYC), summing to 2.8 min.", "PBEsol+U search for the lowest filling of the orbitals (28 atoms, 4 k-points, spin-polarised, light settings): 33 s on 4 vCPUs (AMD EPYC).", "Together these used 2.7 vCPU-hours."]}}